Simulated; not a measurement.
{"fragment": "CH2OH", "formula": "CH3O", "face": "C54-TiSi₂(131)", "about": "Part of a network of reactions for the thermal atomic layer deposition of TiSi2 on itself. The slab was cut from the crystal at rev-vdW-DF2's lattice (a = 4.805, b = 8.267, c = 8.541 Å), and is 7.5 Å thick, with its lowest 50% of atoms held and Si and Ti outermost. In rev-vdW-DF2 its surface energy is 10% above that of the lowest face that was tried, (111), at chemical potentials midway between those of the film's equilibria with its two neighbouring solids. In rev-vdW-DF2's tests of this slab with Cl, CO and an adatom, a finer k-mesh than the energies' moved an energy of adsorption by up to 0.01 eV (0.8%), a wider cell (where the site was the same) by 0.008 eV (0.5%), and more held layers by 0.01 eV (0.7%), where the percentages are of those energies' mean size. By rev-vdW-DF2's static energies this ending would take up more Si even at the film's Si-poor limit, so a lone fragment here binds to a face that would probably be partly covered. The film is taken to be this form of the crystal, though it may grow in another, or be amorphous.", "method": "Plane-wave PAW DFT. rev-vdW-DF2 made the structures and vibrations, from starts that learned potentials proposed, and r²SCAN+rVV10, optB88-vdW and RPBE are single points on those structures. optB88-vdW is close kin to rev-vdW-DF2, so their agreement shows little, and RPBE has no dispersion, so it binds large fragments too weakly. A star marks what is adsorbed. Each fragment is alone in its cell on a clean face, where a film that grows is crowded and rough. Energies are electronic, with no zero-point energy unless they say so. The slab is Ti24Si48, with its lowest 36 atoms held, in a cell of 1.11 nm² by 22.5 Å, with a dipole correction. Its k-mesh is 2×2 shifted for structures and 3×3 shifted for energies, which are extrapolated from a Gaussian smearing of 0.2 eV. Each energy had a search for lower electronic states. rev-vdW-DF2's also tested for a magnet, and the other methods have spin only where it found one. Free molecules and solids were relaxed in rev-vdW-DF2 too, in cells and meshes of their own, and each method has one cutoff for them and the slab. Atoms count as bonded within 1.22 times the sum of their covalent radii plus 0.1 Å, and hollows of different stacking aren't told apart. Wavenumbers are with the slab held still, so by the reduced mass the stretch of a bond to one of its atoms is too low, by up to about half where that atom is much the lighter.", "search": "The learned potential PET-MAD relaxed 40 starts, which were made by docking it at random sites. It then tried 16 changes to the lowest. Another learned potential relaxed 96 more starts. DFT relaxed 5 of the proposed structures.", "known_errors": ["Against 9 binding energies of H, O and small molecules on Ru, Rh and Ir, derived from measurements, the mean absolute error was 0.33 eV (29% of the mean size) in rev-vdW-DF2, 0.49 (43%) in r²SCAN+rVV10, 0.33 (29%) in optB88-vdW and 0.29 (25%) in RPBE. In rev-vdW-DF2, all of them were too strong. RPBE's error is mostly that of NH₃ and two alkanes, which it binds too weakly or not at all. In rev-vdW-DF2, 7 differences between them of over 0.2 eV (0.61 on average) were 25% off, and 100% had the right sign. So rev-vdW-DF2 missed our pass mark (0.2 eV and 25%, with differences under 50% off and 85% right in sign). Trends between faces are barely tested. No measured case had a halogen, a precursor or a large ligand, or was on Mo or a compound.", "A random 75 early fragments were searched again, about three times as hard and from another seed. In rev-vdW-DF2 that found a state over 0.1 eV lower (3% of a mean formation energy) in 6 of them, by at most 0.8 eV. The larger ones among them had had about 50 to 65 starts on PET-MAD, where later ones have 112."], "formation_energy_eV": {"reaction": "CH4(g) + H2O(g) → CH2OH* + 1.5 H2(g)", "rev-vdW-DF2": 0.45, "r²SCAN+rVV10": 0.47, "optB88-vdW": 0.39, "RPBE": 1.2, "range": "0.81 eV, 129% of their mean size (0.08 eV without RPBE)", "signs": "agree"}, "in_rev-vdW-DF2": {"bonded": "C to 1 Si; O to 1 Ti", "bonds_to_the_slab_Å": {"C1–Si(s)": [1.96], "O4–Ti(s)": [2.13]}, "own_bonds_Å": {"C1–H2": 1.1, "C1–H3": 1.1, "C1–O4": 1.49, "O4–H5": 0.97}, "bader_charge_e": -0.66, "bader_charges_e": {"C1": -0.2, "H2": 0.04, "H3": 0.03, "O4": -1.1, "H5": 0.58}, "work_function_eV": {"clean": 4.38, "with_it": 3.83}, "d_band_centre_of_the_bonded_atoms_when_clean_eV": 0.95, "largest_move_of_a_slab_atom_Å": 0.12, "poses_and_their_eV_above_it_on_the_structures_mesh": [["C to 1 Si; O to 1 Ti", 0.0], ["C to 1 Si and 1 Ti; H to 1 Ti; O to 1 Ti", 0.18]], "structure_Å": "C1 0.00 0.00 1.87; H2 -0.01 0.87 2.54; H3 -0.70 -0.77 2.24; O4 1.38 -0.56 1.91; H5 1.43 -1.32 2.51; Si(s) -0.36 0.52 0.02; Ti(s) 2.26 -0.66 -0.02"}, "run_times": ["a search for a fragment's poses with the learned potential PET-MAD (77 atoms): 266 s on 16 vCPUs (Intel Xeon).", "relaxations with a learned potential, and not DFT (77 atoms): 9 s on one shared H100.", "rev-vdW-DF2 relaxation of a slab, 6 runs (72 to 77 atoms): 31 to 267 s each on 16 vCPUs (AMD EPYC, Intel Xeon).", "rev-vdW-DF2 single point on a slab, with a search for lower electronic states, 3 runs (72 to 77 atoms): 17 to 180 s each on 16 vCPUs (AMD EPYC, Intel Xeon).", "r²SCAN+rVV10 single point on a slab, with a search for lower electronic states, 2 runs (72 to 77 atoms): 75 to 97 s each on 16 vCPUs (AMD EPYC).", "optB88-vdW single point on a slab, with a search for lower electronic states, 2 runs (72 to 77 atoms): 41 to 49 s each on 16 vCPUs (AMD EPYC, Intel Xeon).", "RPBE single point on a slab, with a search for lower electronic states, 2 runs (72 to 77 atoms): 38 to 43 s each on 16 vCPUs (Intel Xeon).", "rev-vdW-DF2 force constants of an adsorbate by finite differences in the DFT code (77 atoms): 421 s on 16 vCPUs (AMD EPYC)."]}